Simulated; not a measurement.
{"formula": "BaYCo4O7", "space_group": "Cmc2_1", "property": "relaxed structure and formation energy", "method": {"name": "r²SCAN+U (U = 2.3 eV on Co)", "program": "dft", "known_error": "On oxides and halides with a U in our tests, it missed measured formation enthalpies by 0.03 eV per atom and volumes by 1% on average. Its competing phases and elements may have used one too. Put on one zero, their energies agreed within 0.13 meV per atom in nine of ten, but about one magnetic run in fifty ended in another state."}, "notes": ["DFT took every step of the relaxation. No distortion of lower symmetry was looked for, except any that an order of spins or orbitals brings, so the crystal may be unstable against one.", "The hull is built from a list of measured and predicted phases of these elements, in the same method. Most of those were relaxed by a learned potential and then loosely by DFT, which in a few left the potential's cell as it was.", "The energies of the metals with a U, and of O₂, F₂ and Cl₂, each have a shift that is fitted to measured formation enthalpies.", "A label such as Co1 counts that element's sites, in the structure's order.", "The formation energy is relative to bcc Ba, hcp Y (ferromagnetic in r²SCAN, unlike the real metal; the moments lower that metal by about 40 meV per Y atom), Co's fitted energy and O₂'s fitted energy.", "Its gap is called direct or indirect in the zone of the magnetic cell, which is twice as large as the crystal's primitive cell and folds its bands.", "In our tests on oxides, the gap in r²SCAN with a U missed measured ones by 0.5 eV on average, and was about as often too wide as too narrow.", "r²SCAN+U can choose the wrong magnetic order, or give one to a crystal that really has none.", "With a U, an order of the d orbitals can distort a crystal far more than it really does."], "caution": "Some of these results are doubtful; see the notes after them.", "structure": {"cell": {"a": 6.335, "b": 10.946, "c": 10.29}, "sites": [["Ba", "4a", 0, 0.1832, 0], ["Y", "4a", 0, 0.1534, 0.3687], ["Co", "4a", 0, 0.3411, 0.6764], ["Co", "4a", 0, 0.4985, 0.4387], ["Co", "8b", 0.2457, 0.098, 0.6917], ["O", "4a", 0, 0.0327, 0.7811], ["O", "4a", 0, 0.3354, 0.4851], ["O", "4a", 0, 0.4923, 0.2555], ["O", "8b", 0.2299, 0.4118, 0.0014], ["O", "8b", 0.2351, 0.2286, 0.2298]], "relaxed_in": "r²SCAN+U (U = 2.3 eV on Co)", "before_relaxation": {"source": "a measured one from the Crystallography Open Database", "space_group": "P6_3mc", "cell": {"a": 6.291, "c": 10.269}, "sites": [["Ba", "2b", "1/3", "2/3", 0], ["Y", "2b", "1/3", "2/3", 0.3733], ["Co", "2a", 0, 0, 0.4402], ["Co", "6c", 0.171, 0.829, 0.687], ["O", "2a", 0, 0, 0.2534], ["O", "6c", 0.1633, 0.8367, 0.5017], ["O", "6c", 0.496, 0.504, 0.7545]]}}, "values": {"formation_energy_eV_per_atom": -2.043, "energy_above_hull_meV_per_atom": 9, "band_gap_eV": 1.08, "gap_is_direct": false, "least_direct_gap_eV": 1.1, "density_g_per_cm3": 5.34, "volume_Å3_per_atom": 13.72, "magnetic_order": "antiferromagnetic", "kind_of_order_is_decided_in_this_method": true, "net_moment_μB_per_formula_unit": 0.0, "dimensions_of_bonding": 3, "is_polar": true, "nearest_neighbours_Å": {"Co–O": 1.85, "Y–O": 2.22, "Ba–O": 2.79}, "neighbours": {"Ba": "11 O at 2.79 to 3.43 Å [1 more O at 3.73 Å]", "Y": "6 O at 2.22 to 2.32 Å [YO₆ octahedron, angles 84 to 96°]", "Co1 and Co3": "4 O at 1.92 to 2.00 Å [CoO₄ tetrahedron, angles 104 to 121°]", "Co2": "4 O (1 at 1.85, 2 at 1.87 and 1 at 1.89 Å) [CoO₄ tetrahedron, angles 102 to 115°]", "O1": "2 Co at 1.94 Å (106° apart), 1 Y at 2.23 Å and 1 Ba at 2.79 Å", "O2": "2 Co at 1.85 and 1.97 Å (103° apart), 1 Y at 2.32 Å and 2 Ba at 3.18 Å", "O3": "4 Co (1 at 1.89 and 3 at 2.00 Å)", "O4 and O5": "2 Co at 1.87 to 1.97 Å (106 to 116° apart), 1 Y at 2.22 to 2.30 Å and 2 Ba (1 at 2.84 to 2.90 and 1 at 3.39 to 3.43 Å)"}, "shortest_distances_of_other_pairs_Å": {"Co–Co": 2.99, "Ba–Co": 3.5, "Y–Co": 3.65, "Ba–Y": 3.81}, "lowest_mixture_of_other_formulas": [{"formula": "CoO", "space_group": "P6_3mc", "share_of_atoms": 0.344, "formation_energy_eV_per_atom": -1.233, "structure_is_from": "the Materials Project"}, {"formula": "Ba5Y8Co4O21", "space_group": "I4/m", "share_of_atoms": 0.308, "formation_energy_eV_per_atom": -3.14, "structure_is_by_analogy": true}, {"formula": "Co3O4", "space_group": "Fd-3m", "share_of_atoms": 0.184, "formation_energy_eV_per_atom": -1.309, "structure_is_from": "the Materials Project"}, {"formula": "Ba6Y2Co4O15", "space_group": "P2/c", "share_of_atoms": 0.164, "formation_energy_eV_per_atom": -2.565, "structure_is_from": "the Materials Project"}], "energy_above_that_mixture_meV_per_atom": 9}, "measured": ["The calculation began from the structure of COD 1532360 (Valldor and Andersson, Solid State Sciences 4, 923, 2002).", "Measured on BaYCo4O7 (P63mc): volume 13.54 Å³/atom (diffraction)."], "notes_on_the_results": {"notes": ["The crystal's relaxation began in space group P6_3mc with 26 atoms in the primitive cell, and didn't keep that symmetry.", "Through its 11 O, Ba shares faces with 3 Y, edges with 1 Y and 10 Co, and corners with 10 Ba and 2 Co. Through its 6 O, Y shares faces with 3 Ba, an edge with 1 Ba, and corners with 12 Co. Through their 4 O, Co1 and Co2 each share edges with 3 Ba, and corners with 3 Y and 6 Co (Co–O–Co 103 to 116°). Through its 4 O, Co3 shares edges with 2 Ba, and corners with 1 Ba, 3 Y and 6 Co (Co–O–Co 106 to 116°).", "The CoO in the mixture lies 4 meV per atom below its usual form, which is in space group Fm-3m (COD 1533087).", "Another structure of this formula, one from the Materials Project in space group Cc, lies 2 meV per atom below the crystal, which counts as a tie, and has nearly the same volume.", "Occupations of the d shells' natural orbitals, out of 1 for each spin, with U = 2.3 eV on Co: Co2, majority 1.00 × 2, 0.99 × 3 and minority 1.00, 0.32, 0.30, 0.23, 0.18; Co3, majority 1.00, 0.99 × 3, 0.98 and minority 0.99 × 2, 0.13, 0.11 × 2; Co1, majority 1.00, 0.99 × 2, 0.98, 0.97 and minority 0.99 × 2, 0.14, 0.12, 0.10.", "The electrons with a U may settle in several states, and this is the lowest that a search found in this cell. The orbitals with a U have less symmetry than the starting structure, and the atoms were free to follow."]}, "run_times": {"relaxation_and_ground_state": ["r²SCAN+U single point, 2 runs (26 atoms, 48 k-points, spin-polarised): 76 to 87 s each on 4 vCPUs (AMD EPYC).", "r²SCAN+U search for the lowest filling of the orbitals, 6 runs (spin-polarised, light settings): from 2.5 min (52 atoms, 4 k-points) to 28 min (26 atoms, 18 k-points) on 4 vCPUs (AMD EPYC), summing to 69 min.", "r²SCAN+U single point, 24 runs (26 atoms): from 17 s (32 k-points, light settings) to 98 s (48 k-points, spin-polarised) on 4 vCPUs (AMD EPYC), summing to 20 min.", "r²SCAN+U single point, 116 runs (spin-polarised): from 14 s (26 atoms, 32 k-points, light settings) to 1.8 min (52 atoms, 54 k-points) on 16 vCPUs (AMD EPYC), summing to 48 min.", "r²SCAN+U relaxation, 9 runs (spin-polarised): from 29 s (26 atoms, 18 k-points, 7 steps) to 91 s (26 atoms, 75 k-points, 7 steps) on 16 vCPUs (AMD EPYC), summing to 9.4 min.", "r²SCAN+U single point with band energies, 2 runs (52 atoms, 54 k-points, spin-polarised): 1.8 min (bands at 26 k-points) and 2.6 min (bands at 56 k-points) on 16 vCPUs (AMD EPYC).", "Together these used 23 vCPU-hours."]}}